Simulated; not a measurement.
{"formula": "Hf2CuGa", "space_group": "Amm2", "property": "plasma frequency and Fermi velocity", "method": {"name": "r²SCAN", "program": "The DFT code and BoltzTraP2 26.3.1", "known_error": "In our tests on 28 metals, its plasma frequencies missed the measured ones by 13% in the median and were mostly too high, most of all in the magnets Fe and FeSn, at 1.7 and 2.6 times the measured."}, "notes": ["BoltzTraP2 interpolated the bands from 478 irreducible k-points. The sums over the Fermi surface are at 300 K, without spin–orbit coupling. The plasma frequency is Drude's, unscreened. All electrons are taken to have one mean free path λ, which isn't calculated. Correlations that make electrons heavier are left out."], "values": {"plasma_frequency_eV": 4.4, "rms_fermi_velocity_1e5_m_per_s": 4.15, "resistivity_times_mean_free_path_1e-16_ohm_m2": 11.2, "lowest_plasma_frequency_eV": 3.49, "highest_plasma_frequency_eV": 5.29, "resistivity_times_mean_free_path_along_best_axis_1e-16_ohm_m2": 8.49, "resistivity_times_mean_free_path_along_worst_axis_1e-16_ohm_m2": 18.9}, "structure": {"cell": {"a": 4.012, "b": 3.376, "c": 10.44}, "sites": [["Hf", "2a", 0, 0, 0], ["Hf", "2b", 0.5, 0, 0.3142], ["Cu", "2a", 0, 0, 0.7294], ["Ga", "2b", 0.5, 0, 0.5879]], "relaxed_in": "r²SCAN", "starting_structure": "a calculated one from the Alexandria database"}, "ground_state": {"method": "r²SCAN", "program": "dft", "energy_above_hull_meV_per_atom": 50, "magnetic_order": "none"}, "notes_on_the_results": {"notes": ["The plasma frequency is 5.29 eV along b, 4.24 along a and 3.49 along c, with a root mean square of 4.40. On their own k-mesh, these sums have 0.76 states per eV and atom at the Fermi level.", "The resistivity times λ is 8.49 × 10⁻¹⁶ Ω m² along b, 10.2 along a and 18.9 along c, with a harmonic mean of 11.2."]}, "run_times": {"this_property": ["r²SCAN single point with band energies, 3 runs (4 atoms, 648 k-points): from 19 s (bands at 192 k-points) to 25 s (bands at 478 k-points) on 4 vCPUs (AMD EPYC), summing to 68 s.", "BoltzTraP2, band interpolation and Boltzmann transport, 2 runs (4 atoms, 4 bands): 8 s (192 irreducible k-points) and 9 s (478 irreducible k-points) on 4 vCPUs (Intel Xeon).", "Together these used 5.7 vCPU-minutes."]}}